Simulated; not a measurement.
{"formula": "Zr3Pd4Bi4", "space_group": "I-42m", "property": "lattice thermal conductivity", "of": {"temperature_K": 300}, "method": {"name": "the phonons' Boltzmann equation with three-phonon, four-phonon and isotope scattering, and wave-like tunnelling between branches, on forces from r²SCAN", "program": "The DFT code, phono3py 4.13 and FourPhonon 1.3, with our own scripts for the force constants", "known_error": "In our test of r²SCAN near 300 K on 44 crystals that are bonded in three dimensions, it lay typically 13% above single crystals' measured values and 50% above polycrystals', and one in ten was off by a factor of 2."}, "notes": ["The crystal is taken as perfectly ordered, and any mixing of its elements on one kind of site, as in a solid solution, would usually lower the conductivity, and greatly if their masses differ widely.", "The conductivity is a mean over directions, for the perfect lattice as it is at 0 K, whether or not that survives to this temperature.", "The force constants were fitted to the forces in 126 randomly displaced supercells, with Born charges found by perturbation theory with r²SCAN.", "The strongest bonds set the cubic forces' share, which says little of a loosely held atom.", "The carriers' medians are weighted by the heat that each mode carries, and that of the free path needn't be the product of the other two. These medians follow whichever modes still carry the heat, so more scattering can raise them.", "Branches are counted from the lowest at each wavevector.", "The phonons' mesh has 810 wavevectors, and a listed mode's share of the heat is that of all its equivalent wavevectors together. The modes nearest Γ also stand for the longer waves that the mesh misses, so their shares, and those of the lowest frequencies, depend on the mesh.", "Tunnelling between branches is in the conductivity, and is left out of the shares of the heat and of the medians.", "An element's sites are numbered in the order in which the structure lists them.", "Wavevectors q are in the reciprocal axes of the conventional cell.", "The vibrations are calculated without spin–orbit coupling, which can shift them with such heavy atoms.", "The remaining notes are on the crystal's structure and ground state.", "Without spin–orbit coupling, the gap in r²SCAN of a compound of Pb, Bi or Po can be far wider than the real one, as it is in PbTe and Bi₂Te₃."], "values": {"conductivity_W_per_m_K": 6.3, "conductivity_by_axis_W_per_m_K": {"a": 6.3, "b": 6.3, "c": 6.2}, "isotopically_pure_conductivity_W_per_m_K": 6.3, "conductivity_in_100_nm_grains_W_per_m_K": 2.7, "conductivity_by_axis_within_one_100_nm_grain_W_per_m_K": {"a": 2.8, "b": 2.8, "c": 2.5}, "frequency_below_which_heat_is_carried_in_100_nm_grains_cm-1": {"50%": 43, "90%": 92}, "percent_of_heat_by_the_lowest_three_branches_in_100_nm_grains": 73, "lattice_thermal_diffusivity_mm2_per_s": 3.8, "isochoric_heat_capacity_MJ_per_m3_K": 1.64, "heat_carriers": {"median_free_path_nm": 140, "median_speed_km_per_s": 1.9, "median_lifetime_ps": 58, "percent_of_heat_capacity_that_carries_half_the_heat": 0.56}, "frequency_below_which_heat_is_carried_cm-1": {"50%": 32, "90%": 69}, "percent_of_heat_by_frequency_cm-1": {"0 to 20": 23, "20 to 30": 22, "30 to 40": 21, "40 to 50": 18, "50 to 60": 4, "60 to 70": 3, "70 to 80": 4, "80 to 90": 1, "over 90": 4}, "percent_of_heat_by_branch": {"1": 30, "2": 30, "3": 28, "4": 1, "5": 1, "6": 2, "7 to 33": 7}, "modes_that_carry_the_most_heat": [{"branch": 3, "at": "q = (1/9, 0, 0)", "equivalent_wavevectors": 4, "frequency_cm-1": 22, "speed_km_per_s": 3.8, "lifetime_ps": 180, "percent_of_heat": 6.0}, {"branch": 3, "at": "q = (1/9, 0, 1/5)", "equivalent_wavevectors": 8, "frequency_cm-1": 30, "speed_km_per_s": 3.8, "lifetime_ps": 74, "percent_of_heat": 4.0}, {"branch": 3, "at": "q = (0, 0, 1/5)", "equivalent_wavevectors": 2, "frequency_cm-1": 20, "speed_km_per_s": 3.8, "lifetime_ps": 220, "percent_of_heat": 3.3}, {"branch": 1, "at": "q = (1/9, 0, 0)", "equivalent_wavevectors": 4, "frequency_cm-1": 12, "speed_km_per_s": 2.1, "lifetime_ps": 330, "percent_of_heat": 3.3}, {"branch": 1, "at": "q = (1/9, 0, 1/5)", "equivalent_wavevectors": 8, "frequency_cm-1": 14, "speed_km_per_s": 1.8, "lifetime_ps": 260, "percent_of_heat": 3.2}, {"branch": 2, "at": "q = (1/9, 0, 1/5)", "equivalent_wavevectors": 8, "frequency_cm-1": 17, "speed_km_per_s": 2.1, "lifetime_ps": 180, "percent_of_heat": 3.2}, {"branch": 3, "at": "q = (1/9, 1/9, 1/5)", "equivalent_wavevectors": 8, "frequency_cm-1": 38, "speed_km_per_s": 3.7, "lifetime_ps": 65, "percent_of_heat": 3.1}, {"branch": 2, "at": "q = (1/9, 0, 0)", "equivalent_wavevectors": 4, "frequency_cm-1": 13, "speed_km_per_s": 2.2, "lifetime_ps": 250, "percent_of_heat": 2.8}], "heat_capacity_weighted_anharmonic_linewidth_percent_of_frequency": 0.7, "cubic_forces_at_classical_thermal_displacements_percent_of_harmonic": 16, "four_phonon_percent_of_heat_carrying_phonons_scattering": 4, "tunnelling_percent_of_conductivity": 1}, "structure": {"cell": {"a": 6.483, "c": 12.716}, "sites": [["Zr", "2a", 0, 0, 0], ["Zr", "4d", 0, 0.5, 0.25], ["Pd", "8i", 0.234, 0.234, 0.1298], ["Bi", "4c", 0, 0.5, 0], ["Bi", "4e", 0, 0, 0.2675]], "relaxed_in": "r²SCAN", "starting_structure": "a calculated one from the Open Quantum Materials Database"}, "ground_state": {"method": "r²SCAN", "program": "dft", "energy_above_hull_meV_per_atom": 0, "magnetic_order": "none"}, "notes_on_the_results": {"notes": ["The conductivity would be 4% higher without four-phonon scattering, and unchanged in the relaxation-time approximation.", "Our own correction for the longest sound waves, which phono3py's mesh samples poorly, gives 15% of the conductivity.", "The grains' walls are taken to scatter every phonon. The conductivity in grains includes 0.08 W/(m K) of tunnelling, which was calculated again with the walls' scattering added to the modes' widths. The values by axis within one grain include tunnelling.", "By the fitted force constants, the lowest optical mode at Γ is 69 cm⁻¹, moving the atoms mostly perpendicular to c, with 83% of its kinetic energy on Bi (64% on Bi1 and 19% on Bi2) and 16% on Pd; and the lowest mode of the waves that double the cell, at q = (1/2, 0, 1/2), is 43 cm⁻¹, with 64% of its kinetic energy on Bi (37% on Bi1 and 28% on Bi2), 24% on Pd and 11% on Zr. A mode can be low because its atoms are heavy, so these shares needn't show which atom is held most loosely.", "A separate calculation of its harmonic spectrum, by frozen waves, found no imaginary mode at its own wavevectors."]}, "run_times": {"this_property": ["Drawing of randomly displaced supercells: 2 s on 4 vCPUs (AMD EPYC).", "r²SCAN single point, 118 runs: from 8 s (33 atoms, 12 k-points) to 50 s (55 atoms, 16 k-points) on 16 vCPUs (AMD EPYC), summing to 43 min.", "r²SCAN single point, 12 runs (33 atoms, 9 k-points): 23 to 38 s each on 4 vCPUs (AMD EPYC), summing to 6.6 min.", "r²SCAN DFPT permittivity and Born charges with their ground state (11 atoms, 5×5×5 k-mesh, further k-points of its own for the field's response): 58 s on 16 vCPUs (AMD EPYC).", "phono3py and FourPhonon, phonon Boltzmann transport with three-phonon scattering and randomly sampled four-phonon processes, after a fit of force constants to given forces (11 atoms, 810 three-phonon q-points): 3.7 min on 16 vCPUs (AMD EPYC).", "Together these used 13 vCPU-hours."]}}